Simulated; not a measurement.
{"formula": "Zr3AlN", "space_group": "Cmcm", "property": "optical response and colour of a metal", "method": {"name": "r²SCAN", "program": "dft", "known_error": "In our tests on 21 metals, its reflectance near 633 nm missed the measured one by 4 percentage points in the median, but by 19 to 28 in copper, TiN and AuAl₂, and in an earlier test by 38 in VN."}, "notes": ["The spectrum is that of independent particles, without local fields or spin–orbit coupling. The free electrons' damping isn't calculated, but taken as 0.1 eV. The transitions between bands are smeared by 0.1 eV, and their lifetimes, which would smooth peaks and dips, are left out.", "A reflectance is a flat surface's at normal incidence, and the colour is that of its mirror reflection in daylight. They and ε are means over polarisations. The film is free-standing and has that mean ε, and the sunlight is AM1.5G. The sphere is far smaller than the wavelength, and a value for a range is a mean over photon energy.", "The lowest plasmon is taken as the first energy at which ε₁ rises through zero with an ε₂ under 2, or under 5 if that zero is sharp. The strongest peak of energy loss can lie far higher. Over 8 eV ε₁ often grazes zero, so the plasmon can be many eV wide, and another zero could have counted. Its energy hasn't been tested against measurement."], "values": {"unscreened_plasma_energy_of_free_electrons_eV": 3.73, "least_unscreened_plasma_energy_over_polarisations_eV": 1.83, "polarisation_of_plasmon_and_onset": "along a", "lowest_plasmon_eV": 16.59, "interband_onset_eV": null, "reflectance_percent": {"450 nm": 45, "550 nm": 48, "633 nm": 50, "650 nm": 50}, "permittivity_at_633_nm": {"ε1": 3.5, "ε2": 19}, "interband_ε2": {"0.5 eV": 26, "0.75 eV": 27, "1 eV": 19, "1.25 eV": 17, "1.5 eV": 20, "2 eV": 18, "3 eV": 12, "5 eV": 6.8}, "colour_CIELAB": {"L*": 75, "a*": -1, "b*": 4, "C*": 4}, "sunlight_absorbed_by_an_opaque_piece_percent": 48, "daylight_through_a_10_nm_film_percent": 26, "width_of_hyperbolic_range_eV": 0.0, "absorption_of_a_small_sphere_in_water_um2_per_um3": {"400 to 700 nm": 16, "700 to 1350 nm": 6.1}, "mean_interband_ε2_from_800_to_2500_nm": 21}, "structure": {"cell": {"a": 3.37, "b": 11.539, "c": 8.996}, "sites": [["Zr", "4c", 0, 0.0451, 0.25], ["Zr", "8f", 0, 0.3733, 0.0423], ["Al", "4c", 0, 0.7474, 0.25], ["N", "4a", 0, 0, 0]], "relaxed_in": "r²SCAN", "starting_structure": "a calculated one from the Materials Project"}, "ground_state": {"method": "r²SCAN", "program": "dft", "energy_above_hull_meV_per_atom": 0, "magnetic_order": "none"}, "notes_on_the_results": {"notes": ["The free electrons' plasma energy is 3.73 eV (5.4 along a, 1.8 along b and 3.1 along c). The plasmon is given for light polarised along a, where the crystal conducts best. That polarisation's ε₁ first rises through zero at 2.04 eV, but with an ε₂ of 13 that is too damped to count as a plasmon. The lowest zero that is sharp, or has little loss, is the plasmon at 16.59 eV.", "For light polarised along a, the ε₂ of the transitions between bands is already over 1 at 0.3 eV, the lowest energy that is looked at, so no onset is given. A clear window, in which it stays under 1 just above the plasmon, is looked for only where the plasmon lies under 5 eV.", "At 633 nm, by axis, ε is −0.27 + 13i along a, 6.2 + 23i along b and 4.5 + 19i along c. Depending on the polarisation, it reflects 48% along a, 53% along b and 50% along c, a contrast of 5 points.", "The absorption of a small sphere of it in water has no strong, clear peak between 0.5 and 5 eV, but rises to 52 μm² per μm³ by 5 eV. The sphere's plasmon needs ε₁ near −3.5 and a small ε₂.", "From 0.36 eV to 2.04 eV, ε₁ is negative for one polarisation and positive for another, and that is the widest of several such stretches. But to count as hyperbolic it has to be larger in size than ε₂ in both, and no such range is 0.05 eV wide. Within that stretch it comes nearest at 0.56 eV, where ε is −72 + 41i along a, 22 + 35i along b and −7.9 + 25i along c."]}, "run_times": {"this_property": ["r²SCAN single point with independent-particle optics (10 atoms, 432 k-points, 82 empty bands): 21 min on 4 vCPUs (AMD EPYC)."]}}